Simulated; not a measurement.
{"material": "P4₂/mnm TaO₂(100) on Fm-3m LuS(100)", "family": "joints between two conductors", "design": {"substrate": "LuS", "film": "TaO2", "fit": 1}, "method": "One abrupt interface between two stoichiometric slabs in vacuum, at 0 K, with the film strained to the substrate. Indices are on the axes of each space group's standard setting. Each crystal was relaxed beforehand in r²SCAN+rVV10 in VASP. The learned potential PET-MAD ranked its faces and endings, and with D3 chose the arrangement, and but for magnetic metals and some other magnets set the film's thinning and inner displacements and each slab's far face, which DFT holds as they are. r²SCAN+rVV10 in our DFT code (PAW, 480 eV, dipole correction) relaxed up to 6 Å on each side of the interface, and the same atoms of each slab alone, for up to three pairs of endings. The values are those of the pair with the highest work of separation less the cost of its two cuts, which is the potential's less what the bare slabs gain in DFT.", "check_against_measurements": {"summary": "The works were compared with published values for 30 pairs. The 6 pairs of solid elements, whose values rest on estimated surface energies, were 0.27 J/m² off (root mean square), but the 24 of a metal on a carbide, nitride or boride, mostly measured as liquid drops and then raised by 28% (the median by which the solid metals' calculated surface energies exceed their liquids' measured surface tensions), were 1.3 J/m² too high on average, and their differences hardly beat predicting none (1.15 against 1.26 J/m²). The work functions of 41 faces, nearly all of elements, were 0.31 eV off, and 0.11 eV too low on average. Works between other compounds, and the distance, are unchecked. About a fifth of the library was added after this comparison: most of its magnets, ordered alloys and semimetals, every crystal of over 24 atoms, and those with Pr, Nd or a noble gas.", "properties": {"work of separation": {"bar": "missed, with an error in a change of 1.18 J/m², against a bar of 0.45 and 1.44 for predicting no change", "least_change_taken_as_resolved": "1.45 J/m²"}, "contact potential": {"bar": "missed, with an error in a change of 0.41 eV, against a bar of 0.30 and 0.82 for predicting no change", "least_change_taken_as_resolved": "0.45 eV"}}}, "known_limit": "Where our DFT code holds a lanthanide's 4f shell in the core, it uses pslibrary's PAW files with an added f projector. That projector was set by agreement with VASP, so a repeat in VASP isn't wholly independent.", "warnings": ["The 4f electrons of Lu are held in the core, as for a trivalent atom, by pslibrary's PAW files with an added f projector that was set by agreement with VASP.", "Nothing tests how far the two crystals would react in time, or whether this interface could be grown. Other faces, endings or oxygen contents can give very different values."], "caution": "Some of these results are doubtful; see the notes after them.", "substrate": {"formula": "LuS", "space_group": "Fm-3m", "lattice_lengths_A": [5.339, 5.339, 5.339], "face": "(100)", "cells_in_the_ending": 1, "outer_planes_before_relaxing": "LuS, LuS at 2.7 Å", "on_the_relaxed_bare_face": "each element's outermost atom lies at a depth of 0.0 Å for S and 0.4 Å for Lu", "bare_work_function_eV": 2.44}, "film": {"formula": "TaO2", "space_group": "P4_2/mnm", "lattice_lengths_A": [4.948, 4.948, 2.853], "face": "(100)", "cells_in_the_ending": 1, "outer_planes_before_relaxing": "O, Ta at 1.1 Å, O at 2.1 Å, O at 2.5 Å", "on_the_relaxed_bare_face": "each element's outermost atom lies at a depth of 0.0 Å for O and 1.4 Å for Ta", "note": "The lattice lengths are the unstrained crystal's, and the bare levels the strained film's.", "bare_work_function_eV": 4.79}, "fit": "6 cells of TaO₂(100) on 6 of LuS(100), with [001] along [01-3], in 85.5 Å² and 150 atoms; the film is strained by +3.9% and −2.9% in the plane and −1.0% along its normal", "values": {"work_of_separation_J_per_m2": 1.5, "shortest_distance_across_A": 2.09, "contact_potential_eV": 2.35}, "standard_errors": {}, "definitions": {"work_of_separation_J_per_m2": "The energy to part the interface into two relaxed slabs, with the film still strained.", "shortest_distance_across_A": "The shortest distance between an atom of the substrate and one of the film.", "contact_potential_eV": "The film's work function less the substrate's, on the bare faces that join."}, "search": ["the learned potential PET-MAD, with D3's dispersion, relaxed 32 placings, and has a work of separation of 1.18 J/m² for this one", "LuS ends, before relaxing and in one cell of its face, in LuS, LuS at 2.7 Å", "TaO₂ ends, before relaxing and in one cell of its face, in O, Ta at 1.1 Å, O at 2.1 Å, O at 2.5 Å"], "other_endings": [], "bonding": "shortest distance across 2.09 Å (O–Lu, the film's atom first); contacts within 1.17 times their covalent radii and 0.7 Å of both atoms' shortest: O–Lu 7.0 per nm² at 2.09–2.16 Å, Ta–Lu 1.2 per nm² at 3.88 Å", "structure": {"cell_A": [[3.776, 7.551, 0.0], [-7.551, 7.551, 0.0], [0.0, 0.0, 38.4]], "symbols": "Lu S Lu S Lu S Lu S Lu S Lu S Lu S Lu S Lu S Lu S Lu S Lu S Lu S Lu S Lu S Lu S Lu S Lu S Lu S Lu S Lu S Lu S Lu S Lu S Lu S Lu S Lu S Lu S Lu S Lu S O Ta O O Ta O O Ta O O Ta O O Ta O O Ta O O Ta O O Ta O O Ta O O Ta O O Ta O O Ta O O Ta O O Ta O O Ta O O Ta O O Ta O O Ta O O Ta O O Ta O O Ta O O Ta O O Ta O O Ta O O Ta O O Ta O O Ta O O Ta O O Ta O O Ta O", "substrate_atoms": 60, "positions_from_the_learned_potential_A": [[0.0, 11.32, 6.85], [-1.89, 5.66, 6.53], [-1.89, 5.66, 9.35], [-3.78, 3.78, 9.41], [-3.78, 3.78, 12.05], [-1.89, 5.66, 12.05], [-1.89, 5.66, 14.75], [-3.79, 3.8, 14.75], [-0.17, 11.37, 17.46], [-1.92, 5.66, 17.53], [-3.77, 7.55, 6.85], [-1.89, 9.44, 6.53], [-1.89, 9.44, 9.35], [-3.78, 7.55, 9.41], [-3.78, 7.55, 12.05], [-1.89, 9.44, 12.05], [-1.88, 9.44, 14.65], [-3.78, 7.55, 14.83], [-3.78, 7.59, 17.83], [-1.8, 9.3, 17.25], [-3.77, 11.32, 6.85], [-5.66, 5.66, 6.53], [-5.66, 5.66, 9.35], [-3.78, 11.33, 9.41], [-3.78, 11.33, 12.05], [-5.66, 5.66, 12.05], [-1.91, 13.22, 14.67], [-3.77, 11.31, 14.7], [-3.66, 11.26, 17.27], [-5.77, 5.78, 17.3], [-3.77, 15.1, 6.85], [-5.66, 9.44, 6.53], [-5.66, 9.44, 9.35], [-0.0, 0.0, 9.41], [0.0, 0.0, 12.05], [-5.66, 9.44, 12.05], [-5.67, 9.45, 14.72], [3.76, 7.57, 14.75], [-0.06, 0.14, 17.49], [-5.62, 9.47, 17.46], [0.0, 3.77, 6.85], [1.89, 5.66, 6.53], [1.89, 5.66, 9.35], [-0.0, 3.78, 9.41], [0.0, 3.78, 12.05], [1.89, 5.66, 12.05], [1.9, 5.64, 14.71], [-0.01, 3.78, 14.71], [0.0, 3.78, 17.38], [2.02, 5.58, 17.41], [0.0, 7.55, 6.85], [-1.89, 1.89, 6.53], [-1.89, 1.89, 9.35], [-0.0, 7.55, 9.41], [0.0, 7.55, 12.05], [-1.89, 1.89, 12.05], [-1.9, 1.91, 14.7], [0.01, 7.54, 14.81], [0.12, 7.42, 17.71], [1.75, 9.53, 17.38], [-0.44, 1.08, 31.87], [2.4, 7.52, 30.58], [-5.01, 6.84, 29.81], [-3.95, 14.31, 29.32], [-6.11, 7.51, 28.21], [-1.94, 13.27, 27.22], [0.22, 0.7, 26.87], [2.4, 7.49, 25.77], [-4.86, 6.74, 24.7], [-3.99, 14.24, 24.38], [-6.18, 7.38, 23.38], [-5.74, 5.75, 22.14], [0.24, 0.63, 21.94], [2.23, 7.53, 20.99], [-4.24, 6.51, 19.72], [-3.59, 6.12, 31.87], [-4.52, 5.0, 30.58], [-0.6, 4.32, 29.81], [-3.32, 4.24, 29.32], [-1.71, 4.99, 28.21], [-1.31, 3.2, 27.22], [-2.93, 5.74, 26.87], [-4.52, 4.98, 25.77], [-0.44, 4.21, 24.69], [-3.29, 4.24, 24.37], [-1.64, 4.93, 23.31], [-1.29, 3.16, 22.14], [-2.8, 5.66, 21.8], [-4.49, 4.92, 20.96], [0.2, 3.79, 19.53], [0.81, 3.6, 31.87], [-0.12, 2.49, 30.58], [-3.75, 9.36, 29.81], [-6.47, 9.27, 29.32], [-4.85, 10.02, 28.21], [-4.46, 8.23, 27.22], [1.47, 3.22, 26.87], [-0.12, 2.46, 25.77], [-3.58, 9.27, 24.66], [-6.36, 9.23, 24.32], [-4.81, 10.14, 23.34], [-4.65, 8.32, 22.32], [1.56, 3.2, 21.74], [-0.08, 2.31, 20.9], [-3.17, 8.84, 19.68], [-2.33, 8.63, 31.87], [-3.27, 7.52, 30.58], [0.66, 6.84, 29.81], [-2.06, 6.75, 29.32], [-0.45, 7.51, 28.21], [-0.05, 5.72, 27.22], [-1.67, 8.25, 26.87], [-3.26, 7.49, 25.77], [0.79, 6.74, 24.72], [-2.08, 6.71, 24.38], [-0.48, 7.38, 23.39], [-0.04, 5.72, 22.2], [-1.58, 8.19, 21.83], [-3.36, 7.55, 21.19], [0.75, 6.95, 19.76], [2.07, 6.12, 31.87], [1.14, 5.0, 30.58], [-2.49, 11.87, 29.81], [-5.21, 11.79, 29.32], [-3.59, 12.54, 28.21], [-3.2, 10.75, 27.22], [2.73, 5.74, 26.87], [1.14, 4.98, 25.77], [-2.33, 11.77, 24.65], [-5.2, 11.82, 24.36], [-3.56, 12.5, 23.28], [-3.23, 10.73, 22.11], [2.82, 5.66, 21.69], [1.08, 5.02, 20.86], [-1.3, 11.3, 19.43], [-1.07, 11.15, 31.87], [-2.01, 10.04, 30.58], [1.91, 9.36, 29.81], [-0.8, 9.27, 29.32], [0.81, 10.02, 28.21], [1.2, 8.23, 27.22], [-0.41, 10.77, 26.87], [-2.01, 10.01, 25.77], [-1.69, 1.7, 24.68], [-0.7, 9.23, 24.3], [0.91, 10.11, 23.35], [1.09, 8.27, 22.36], [-0.25, 10.66, 21.75], [-1.95, 9.99, 20.91], [-0.45, 0.78, 19.54]], "relaxed_positions_A": [[0.0, 11.32, 6.85], [-1.89, 5.66, 6.53], [-1.89, 5.66, 9.35], [-3.78, 3.78, 9.41], [-3.78, 3.78, 12.05], [-1.89, 5.66, 12.05], [-1.88, 5.64, 14.73], [-3.79, 3.8, 14.75], [-0.08, 11.32, 17.54], [-1.91, 5.67, 17.49], [-3.77, 7.55, 6.85], [-1.89, 9.44, 6.53], [-1.89, 9.44, 9.35], [-3.78, 7.55, 9.41], [-3.78, 7.55, 12.05], [-1.89, 9.44, 12.05], [-1.88, 9.47, 14.67], [-3.78, 7.55, 14.78], [-3.77, 7.56, 18.05], [-1.86, 9.36, 17.28], [-3.77, 11.32, 6.85], [-5.66, 5.66, 6.53], [-5.66, 5.66, 9.35], [-3.78, 11.33, 9.41], [-3.78, 11.33, 12.05], [-5.66, 5.66, 12.05], [-1.92, 13.2, 14.7], [-3.77, 11.31, 14.77], [-3.72, 11.35, 17.47], [-5.69, 5.74, 17.33], [-3.77, 15.1, 6.85], [-5.66, 9.44, 6.53], [-5.66, 9.44, 9.35], [-0.0, 0.0, 9.41], [0.0, 0.0, 12.05], [-5.66, 9.44, 12.05], [-5.66, 9.47, 14.75], [3.76, 7.57, 14.77], [-0.05, 0.09, 17.56], [-5.61, 9.43, 17.49], [0.0, 3.77, 6.85], [1.89, 5.66, 6.53], [1.89, 5.66, 9.35], [-0.0, 3.78, 9.41], [0.0, 3.78, 12.05], [1.89, 5.66, 12.05], [1.9, 5.62, 14.72], [-0.0, 3.77, 14.7], [0.01, 3.77, 17.36], [1.94, 5.64, 17.39], [0.0, 7.55, 6.85], [-1.89, 1.89, 6.53], [-1.89, 1.89, 9.35], [-0.0, 7.55, 9.41], [0.0, 7.55, 12.05], [-1.89, 1.89, 12.05], [-1.91, 1.94, 14.69], [0.01, 7.54, 14.79], [0.08, 7.44, 17.78], [1.8, 9.48, 17.33], [-0.55, 1.07, 31.82], [2.29, 7.51, 30.52], [-5.11, 6.83, 29.75], [-4.05, 14.29, 29.27], [-6.22, 7.49, 28.15], [-2.05, 13.26, 27.16], [0.11, 0.69, 26.81], [2.29, 7.48, 25.72], [-4.95, 6.71, 24.67], [-3.93, 14.24, 24.28], [-6.18, 7.61, 23.38], [-5.99, 5.82, 22.28], [0.17, 0.62, 21.92], [2.13, 7.44, 21.0], [-4.24, 6.43, 19.78], [-3.7, 6.11, 31.82], [-4.63, 4.99, 30.52], [-0.71, 4.31, 29.75], [-3.42, 4.23, 29.27], [-1.81, 4.98, 28.15], [-1.42, 3.19, 27.16], [-3.04, 5.72, 26.81], [-4.63, 4.97, 25.72], [-0.52, 4.19, 24.61], [-3.28, 4.28, 24.36], [-1.71, 5.03, 23.21], [-1.49, 3.1, 22.14], [-2.93, 5.32, 21.61], [-4.84, 4.98, 21.03], [0.11, 3.71, 19.45], [0.71, 3.59, 31.82], [-0.22, 2.47, 30.52], [-3.85, 9.35, 29.75], [-6.57, 9.26, 29.27], [-4.96, 10.01, 28.15], [-4.56, 8.22, 27.16], [1.37, 3.21, 26.81], [-0.22, 2.45, 25.72], [-3.64, 9.22, 24.63], [-6.49, 9.29, 24.35], [-4.87, 9.99, 23.21], [-4.5, 8.08, 22.25], [1.48, 3.06, 21.61], [-0.23, 2.32, 20.9], [-2.94, 8.56, 19.78], [-2.44, 8.62, 31.82], [-3.37, 7.51, 30.52], [0.55, 6.83, 29.75], [-2.17, 6.74, 29.27], [-0.55, 7.49, 28.15], [-0.16, 5.7, 27.16], [-1.78, 8.24, 26.81], [-3.37, 7.48, 25.72], [0.73, 6.71, 24.62], [-2.11, 6.73, 24.41], [-0.62, 7.37, 23.23], [-0.06, 5.67, 22.11], [-1.69, 8.48, 21.92], [-3.09, 7.27, 21.3], [0.61, 6.92, 19.75], [1.97, 6.11, 31.82], [1.03, 4.99, 30.52], [-2.6, 11.86, 29.75], [-5.31, 11.78, 29.27], [-3.7, 12.53, 28.15], [-3.31, 10.74, 27.16], [2.63, 5.72, 26.81], [1.04, 4.97, 25.72], [-2.4, 11.76, 24.62], [-5.29, 11.73, 24.33], [-3.74, 12.32, 23.25], [-3.3, 10.72, 22.06], [2.66, 5.71, 21.87], [1.06, 4.93, 20.75], [-0.53, 10.99, 19.55], [-1.18, 11.14, 31.82], [-2.11, 10.03, 30.52], [1.81, 9.35, 29.75], [-0.91, 9.26, 29.27], [0.71, 10.01, 28.15], [1.1, 8.22, 27.16], [-0.52, 10.76, 26.81], [-2.11, 10.0, 25.72], [-1.82, 1.71, 24.65], [-0.77, 9.19, 24.33], [0.71, 10.12, 23.36], [0.96, 8.36, 22.25], [-0.64, 10.85, 22.06], [-1.9, 10.11, 20.66], [-0.57, 0.76, 19.54]], "largest_force_eV_per_A": 0.075}, "notes_on_the_results": {"warnings": ["The joined cell has rearranged, moving an atom of O in TaO₂ by 2.1 Å, and another search could end elsewhere.", "Alone, the slab of TaO₂ has rearranged, moving an atom of O by 1.3 Å, much as in the joined cell. Its bare levels are that slab's, and the work is measured against it."]}, "run_times": ["structure search with the learned potential PET-MAD and D3 (150 atoms): 468 s on 16 vCPUs (AMD EPYC).", "r²SCAN+rVV10 relaxation of a slab in our DFT code, 4 runs (60 to 150 atoms): 149 to 3,811 s each on 16 vCPUs (AMD EPYC).", "r²SCAN+rVV10 single point of a slab in our DFT code, 2 runs (60 to 150 atoms): 173 to 872 s each on 16 vCPUs (AMD EPYC, Intel Xeon).", "r²SCAN+rVV10 relaxation of a slab in our DFT code (90 atoms): 387 s on 16 vCPUs (AMD EPYC).", "r²SCAN+rVV10 single point of a slab in our DFT code (90 atoms): 96 s on 16 vCPUs (AMD EPYC)."]}